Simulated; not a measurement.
{"material": "amorphous Sb₆₀Te₄₀", "nominal_atomic_percent": {"Sb": 60.0, "Te": 40.0}, "how_its_cells_were_made": "A learned potential (a NEP) cooled 6 melts of about 100 atoms (starting temperature 1200 K) at 2.1 to 6.3 K/ps, under 0.3 GPa, and another, PET-MAD, annealed them. VASP, in r²SCAN+rVV10 without spin, then relaxed each glass's atoms and volume at 0 K. The melts were cooled under a load, which was chosen to bring six trial glasses near their measured densities. So fast a quench leaves more disorder than a real glass has, and the composition may really crystallise or unmix.", "cell": "Number 1 of 6. One cell's values scatter about the glass's.", "atoms_in_the_cell": {"Sb": 60, "Te": 40}, "structure": {"method": "A learned potential's quench, last relaxed in r²SCAN+rVV10 by our DFT code.", "cubic_cell_side_angstrom": 15.144, "positions_angstrom": {"Sb": [[9.26, 11.28, 1.92], [13.23, 13.08, 8.26], [10.77, 10.52, 6.35], [8.92, 15.03, 4.25], [10.37, 12.75, 8.35], [14.69, 3.55, 7.52], [7.8, 6.24, 6.98], [3.81, 11.26, 11.49], [8.19, 13.3, 12.23], [1.35, 9.54, 5.57], [6.0, 6.11, 13.16], [9.5, 0.06, 15.14], [1.22, 6.16, 14.58], [6.7, 3.22, 1.79], [2.05, 9.48, 13.02], [13.0, 14.28, 5.61], [3.61, 6.37, 5.88], [1.55, 14.92, 7.41], [13.22, 4.58, 4.71], [11.37, 12.73, 3.63], [5.36, 3.61, 11.86], [1.89, 11.41, 1.93], [6.16, 9.65, 11.18], [2.49, 13.57, 14.54], [13.46, 5.05, 11.69], [9.85, 8.66, 8.38], [13.66, 7.92, 11.46], [4.44, 11.42, 7.06], [0.1, 0.49, 3.35], [9.56, 4.39, 10.95], [10.39, 4.85, 4.13], [11.99, 14.6, 1.39], [4.68, 9.73, 0.48], [10.72, 8.11, 13.7], [6.11, 0.08, 7.03], [3.73, 5.33, 0.51], [12.85, 3.81, 0.62], [13.32, 7.29, 5.75], [1.31, 8.05, 10.65], [4.16, 6.72, 8.7], [11.57, 4.54, 8.83], [3.61, 2.65, 13.97], [11.07, 5.22, 13.28], [0.69, 12.15, 4.47], [7.52, 11.82, 9.85], [12.39, 7.28, 8.49], [6.41, 0.2, 11.22], [7.89, 7.66, 2.07], [3.31, 1.37, 9.15], [6.21, 4.66, 8.88], [12.67, 13.19, 11.87], [4.15, 9.14, 5.07], [15.02, 3.71, 13.86], [14.11, 0.43, 12.85], [4.14, 7.6, 2.46], [5.82, 1.16, 15.03], [1.61, 2.02, 1.38], [1.0, 2.96, 9.95], [14.16, 11.26, 15.1], [12.79, 1.86, 2.87]], "Te": [[10.45, 10.64, 10.37], [14.93, 14.21, 0.48], [9.38, 2.21, 1.85], [7.59, 13.08, 5.94], [10.96, 0.89, 6.25], [3.61, 0.0, 1.62], [6.98, 1.85, 4.82], [10.44, 14.65, 10.93], [7.39, 9.37, 14.98], [3.22, 13.71, 5.43], [7.69, 2.3, 12.85], [7.89, 5.13, 15.03], [8.01, 6.77, 11.08], [1.93, 10.8, 8.16], [14.11, 1.03, 9.98], [13.46, 8.29, 14.36], [14.23, 5.81, 2.41], [9.53, 3.97, 6.74], [0.55, 6.15, 7.36], [5.34, 12.37, 13.6], [7.67, 13.57, 1.7], [4.99, 13.37, 9.32], [0.49, 11.79, 12.51], [2.63, 0.34, 12.43], [4.31, 3.23, 7.23], [1.46, 8.53, 2.28], [7.88, 1.19, 9.0], [13.46, 10.45, 7.26], [2.48, 5.86, 12.01], [3.05, 3.91, 2.87], [11.76, 1.84, 13.61], [11.55, 12.08, 14.26], [6.2, 5.67, 4.74], [1.25, 2.03, 5.67], [5.87, 8.95, 8.43], [7.72, 10.01, 3.84], [10.67, 7.71, 1.43], [10.43, 7.56, 4.78], [4.61, 11.56, 2.65], [13.34, 10.79, 2.98]]}}, "density": {"method": "The volume that VASP's r²SCAN+rVV10 gave after the learned potential's quench.", "known_error": "It was about 4% under the measured density in 32 chalcogenide glasses and films.", "g_per_cm3": 5.93}, "thermal_conductivity": {"method": "Calculated by the harmonic theory of Allen and Feldman, in r²SCAN+rVV10 without spin, by our plane-wave PAW DFT code. That relaxed the cell's atoms again at its volume, to 0.003 eV/Å, and found its force constants by perturbation theory, at 300 eV and Γ. They were interpolated to 4×4×4 wavevectors. The long-ranged forces of the Born charges are left out in this cell, and the levels there are smeared by 0.05 eV. A mode's diffusivity sums its couplings to the others by the heat flux, and we gave that sum's delta function a Gaussian's standard deviation of 0.27 meV, which is four spacings of the lower half of the modes. The modes have Bose–Einstein statistics, and the structure is frozen at every temperature. Anharmonicity, the long free paths of sound waves, any electrons' heat and a film's interfaces are left out.", "known_error": "It usually reads low, and it failed its check on changes. For about 35 chalcogenide glasses and films at room temperature, it gave a median of about 0.75 of the measured value, and 0.6 to 1.15 for eight in ten. Most bulk selenides read about 0.7, as did Ge₂Sb₂Te₅, the best-measured film, while one laboratory's films and two Te-rich glasses mostly read high. It followed the changes among bulk Ge–Ga–Se glasses, but among like tellurides it did worse than assuming none. Other temperatures are unchecked, and many such glasses soften or crystallise below 600 K.", "at_300_k_w_per_m_k": 0.154, "along_x_y_and_z_at_300_k_w_per_m_k": [0.152, 0.159, 0.152], "by_temperature_w_per_m_k": {"100 K": 0.145, "150 K": 0.15, "200 K": 0.152, "250 K": 0.153, "300 K": 0.154, "400 K": 0.155, "500 K": 0.155, "600 K": 0.155}, "notes_on_the_results": {"cautions": ["Its response to a field was very uneven, or off by over 10% by the program's estimate, so it was run again without the field."]}}, "notes_on_the_results": {"remarks": ["6 of the 6 melts showed Bragg peaks at first, and ended amorphous only when cooled again, faster."]}, "run_times": ["r²SCAN+rVV10 relaxation, perturbation theory with a field and Allen–Feldman sums in our DFT code (100 atoms): 3,329 s on 16 vCPUs (AMD EPYC).", "r²SCAN+rVV10 relaxation, perturbation theory and Allen–Feldman sums in our DFT code (100 atoms): 2,771 s on 16 vCPUs (AMD EPYC)."]}